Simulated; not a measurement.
{"formula": "Hf2Bi", "space_group": "C2/m", "property": "relaxed structure and formation energy", "method": {"name": "r²SCAN", "program": "dft", "known_error": "On compounds other than oxides and halides in our tests, it missed measured formation enthalpies by 0.06 eV per atom and volumes by 1.6% on average. Its competing phases and elements may have used any of our builds. Put on one zero, their energies agreed within 0.13 meV per atom in nine of ten, but about one magnetic run in fifty ended in another state."}, "notes": ["A learned potential took the relaxation's first steps, and DFT finished it. No distortion of lower symmetry was looked for, except any that an order of spins or orbitals brings, so the crystal may be unstable against one.", "The values with spin–orbit coupling rest on a further run, with no atom moved. All the others leave it out. In our tests on four compounds of Pb, formation energies lay 0.12 eV per atom below measured enthalpies on average without the coupling, and 0.03 below with it.", "The hull is built from a list of measured and predicted phases of these elements, in the same method. Most of those were relaxed by a learned potential and then loosely by DFT, which in a few left the potential's cell as it was.", "In our tests the cohesive energies of 22 transition metals missed by 0.4 eV per atom on average, and a compound carries its elements' errors in proportion.", "Without spin–orbit coupling, which lowers free atoms of Tl, Pb, Bi and Po, the cohesive energy is too high.", "The states at the Fermi level are averaged over about 0.1 eV.", "A label such as Hf1 counts that element's sites, in the structure's order.", "The formation energy is relative to hcp Hf and rhombohedral Bi.", "The relaxed crystal is itself among the listed phases, one from the Materials Project."], "values": {"formation_energy_eV_per_atom": -0.212, "energy_above_hull_meV_per_atom": 0, "cohesive_energy_eV_per_atom": 5.21, "band_gap_eV": 0.0, "states_at_fermi_level_per_eV_per_atom": 0.39, "unenhanced_sommerfeld_coefficient_mJ_per_K2_per_mol_of_atoms": 0.93, "density_g_per_cm3": 13.34, "volume_Å3_per_atom": 23.48, "magnetic_order": "none", "formation_energy_with_spin_orbit_eV_per_atom": -0.188, "band_gap_with_spin_orbit_eV": 0.0, "states_at_fermi_level_with_spin_orbit_per_eV_per_atom": 0.38, "dimensions_of_bonding": 3, "is_polar": false, "nearest_neighbours_Å": {"Hf–Bi": 3.02, "Hf–Hf": 3.04}, "neighbours": {"Hf1": "6 Hf at 3.04 to 3.67 Å and 5 Bi (2 at 3.09, 2 at 3.14 and 1 at 3.17 Å)", "Hf2": "3 Bi (2 at 3.02 and 1 at 3.16 Å) and 8 Hf (7 at 3.04 to 3.23 and 1 at 3.67 Å)", "Bi": "8 Hf at 3.02 to 3.17 Å and 1 Bi at 3.43 Å"}, "lowest_mixture_of_other_formulas": [{"formula": "Hf3Bi", "space_group": "I-4", "share_of_atoms": 0.667, "formation_energy_eV_per_atom": -0.153, "structure_is_by_analogy": true}, {"formula": "HfBi", "space_group": "Cmcm", "share_of_atoms": 0.333, "formation_energy_eV_per_atom": -0.25, "structure_is_from": "the Materials Project"}], "energy_above_that_mixture_meV_per_atom": -27}, "structure": {"cell": {"a": 10.91, "b": 3.846, "c": 7.365, "beta": 114.24}, "sites": [["Hf", "4i", 0.0191, 0, 0.2752], ["Hf", "4i", 0.3495, 0, 0.9485], ["Bi", "4i", 0.3294, 0, 0.3648]], "relaxed_in": "r²SCAN", "before_relaxation": {"source": "a calculated one from the Materials Project", "space_group": "C2/m", "cell": {"a": 10.895, "b": 3.851, "c": 7.346, "beta": 114.18}, "sites": [["Hf", "4i", 0.018, 0, 0.2729], ["Hf", "4i", 0.3497, 0, 0.948], ["Bi", "4i", 0.3294, 0, 0.3661]]}}, "notes_on_the_results": {"notes": ["Learned potentials relaxed some other structures of this formula and put them higher, and DFT didn't calculate them, so one may still be lower. The nearest is in space group Pnnm, and is estimated to lie about 40 meV per atom higher.", "No lower state came from starting with parallel spins."]}, "run_times": {"relaxation_and_ground_state": ["The learned potential PET-MAD, first guess at the structure, which DFT may not use (6 atoms): 20 s on 4 vCPUs (Intel Xeon).", "r²SCAN single point, 5 runs (6 atoms): from 6 s (240 k-points, light settings) to 30 s (756 k-points) on 4 vCPUs, summing to 82 s.", "r²SCAN relaxation (6 atoms, 288 k-points, 6 steps): 9 s on 16 vCPUs (AMD EPYC).", "r²SCAN single point with band energies (6 atoms, 384 k-points, bands at 424 k-points): 13 s on 16 vCPUs (AMD EPYC).", "r²SCAN single point with density of states (6 atoms, 144 k-points, 1,152-point k-mesh for the density of states): 37 s on 4 vCPUs (Intel Xeon Platinum 8488C).", "r²SCAN+SOC single point with density of states (6 atoms, 144 k-points, 1,152-point k-mesh for the density of states): 1.8 min on 4 vCPUs (Intel Xeon 6975P-C).", "Together these used 22 vCPU-minutes."]}}